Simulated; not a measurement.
{"formula": "Al4Cr2O9", "space_group": "P-3c1", "property": "refractive index and optical absorption", "method": {"name": "r²SCAN+U by independent particles, moved to HSE06's gap, without excitons, local fields, phonons or spin–orbit coupling", "program": "dft", "known_error": "We have no test on magnets, and in our tests on 54 other crystals with direct gaps over 1.2 eV, it missed the refractive index measured below the gap by 3% on average."}, "notes": ["In a magnet one shift for all transitions is crude, and those within an ion's own shell, which colour many such crystals, are missing.", "The onsets share the error of HSE06's gap. In our tests on 44 magnetic insulators of 3d metals, HSE06 missed the measured gap, mostly an edge of absorption, by 0.7 eV on average, and was usually too wide.", "The remaining notes are on the crystal's structure and ground state.", "In our tests on oxides, the gap in r²SCAN with a U missed measured ones by 0.5 eV on average, and was about as often too wide as too narrow.", "r²SCAN+U can choose the wrong magnetic order, or give one to a crystal that really has none."], "caution": "Some of these results are doubtful; see the notes after them.", "values": {"refractive_index_at_long_wavelengths": 1.89, "electronic_permittivity": 3.56, "refractive_index_at_589_nm": 1.91, "refractive_index_at_589_nm_by_polarisation": {"across c": 1.92, "along c": 1.91}, "birefringence_at_long_wavelengths": 0.008, "birefringence_at_589_nm": 0.008, "abbe_number": 47, "onset_of_direct_absorption_at_1_per_μm_eV": 5.46, "onset_above_band_gap_eV": 0.07, "onset_of_direct_absorption_at_10_per_μm_eV": 5.57, "direct_absorption_at_589_nm_per_μm": 0, "efficiency_of_an_ideal_solar_cell_0.5_μm_thick_by_direct_absorption_percent": 0.0}, "structure": {"cell": {"a": 4.843, "c": 13.16}, "sites": [["Al", "4d", "1/3", "2/3", 0.019], ["Al", "4d", "1/3", "2/3", 0.3176], ["Cr", "4c", 0, 0, 0.1505], ["O", "6f", 0.3191, 0, 0.25], ["O", "12g", 0.0279, 0.3724, 0.9179]], "relaxed_in": "r²SCAN+U (U = 1 eV on Cr)", "starting_structure": "a calculated one from the Alexandria database"}, "ground_state": {"method": "r²SCAN+U", "program": "dft", "energy_above_hull_meV_per_atom": 16, "magnetic_order": "antiferromagnetic"}, "notes_on_the_results": {"notes": ["Every transition is moved up by 1.52 eV, which makes the least direct gap 5.43 eV, as in HSE06. The band gap in HSE06 is 5.39 eV, and without phonons nothing is absorbed between the two.", "The transition across r²SCAN+U's least direct gap is forbidden or nearly so: its Kane energy 2|p|²/m is under 0.01 eV. The first transition at that point whose mean Kane energy is 1 eV or more lies 1.53 eV higher.", "The polarisations' onsets lie close together: their spread, from where one reaches 1 per μm to where all do, is 0.03 eV.", "Up to 12 eV, the mean ε₂, smoothed, has peaks of 0.84 at 5.7 eV, 3.7 at 7.7 eV and 4.6 at 8.5 eV.", "The order of its spins splits polarisations that the given structure makes alike, so the spread of the onsets is unsure, and the birefringence may owe something to that order."]}, "run_times": {"this_property": ["HSE06 single point with band energies (60 atoms, 12 k-points, bands at 11 k-points, spin-polarised): 1.7 min on 32 vCPUs (AMD EPYC).", "r²SCAN+U single point with independent-particle optics, 2 runs (60 atoms, 72 k-points, spin-polarised): 71 s (1 k-point for the optics, 128 empty bands) and 99 min (176 empty bands) on 16 vCPUs (AMD EPYC).", "Together these used 28 vCPU-hours."]}}